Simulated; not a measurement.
{"formula": "Ba2MgBi2", "space_group": "Cmc2_1", "property": "self-trapping of a carrier as a small polaron", "of": {"carrier": "hole"}, "method": {"name": "r²SCAN+rVV10 supercell at one k-point, searched from several distortions in PBEsol, with the carrier's self-interaction avoided by taking its energy from an orbital of the distorted, neutral cell and its forces from a run with a twentieth of it", "program": "VASP 6.6.1, with our DFT code for the permittivities", "known_error": "In 34 cases in oxides and halides, of which only three were free holes, it agreed with measurement on whether a carrier traps itself."}, "notes": ["A starting distortion around a single atom was calculated for Bi, and for no other element.", "Only a few of the crystal's bonds and sites were distorted, so a trap elsewhere isn't ruled out.", "The values leave out spin–orbit coupling.", "The remaining notes are on the crystal's structure and ground state.", "The ground state's two gaps alone don't show whether spin–orbit coupling has inverted the bands.", "Without spin–orbit coupling, the gap in r²SCAN+rVV10 of a compound of Pb, Bi or Po can be far wider than the real one, as it is in PbTe and Bi₂Te₃.", "With spin–orbit coupling a gap in r²SCAN+rVV10 is usually too narrow, unless the bands are inverted, so it needn't be nearer the real one than the gap without."], "caution": "Some of these results are doubtful; see the notes after them.", "values": {"trapping_energy_eV": 0.0}, "structure": {"cell": {"a": 4.996, "b": 18.659, "c": 8.538}, "sites": [["Ba", "4a", 0, 0.0325, 0], ["Ba", "4a", 0, 0.205, 0.3254], ["Mg", "4a", 0, 0.4076, 0.148], ["Bi", "4a", 0, 0.1686, 0.7278], ["Bi", "4a", 0, 0.4372, 0.7929]], "relaxed_in": "r²SCAN+rVV10", "starting_structure": "a calculated one from the Open Quantum Materials Database"}, "ground_state": {"method": "r²SCAN+rVV10", "program": "our DFT code", "energy_above_hull_meV_per_atom": 0, "magnetic_order": "none"}, "notes_on_the_results": {"notes": ["The supercell has 50 atoms, and its images lie 12.9 Å apart. In that cell, at one mean-value k-point, away from Γ, VASP relaxed two starting distortions with PBEsol, in which none bound the hole, and then the likeliest of them with r²SCAN+rVV10. In r²SCAN+rVV10, at that k-point, the undistorted cell's highest filled orbital is 87% on Bi and 11% on Ba, counting only what lies within spheres about the atoms.", "No self-trapped hole was found. From the likeliest starting structure it spread too far to count as localised in both functionals, even when the forces that it exerts on the atoms were artificially increased. So the trapping energy is given as 0. A large polaron, wider than the cell, isn't ruled out.", "Another form of this crystal is 3 meV per atom lower, so this one may be unstable to a distortion that this supercell can't hold."]}, "run_times": {"this_property": ["Our DFT code, r²SCAN single point, 2 runs (10 atoms): 17 s (24 k-points) and 34 s (144 k-points) on 4 vCPUs (AMD EPYC).", "Our DFT code, r²SCAN single point with band energies (10 atoms, 60 k-points, bands at 102 k-points): 25 s on 16 vCPUs (AMD EPYC).", "Our DFT code, r²SCAN single point with band energies (10 atoms, 60 k-points, bands at 11 k-points): 23 s on 4 vCPUs (AMD EPYC).", "Our DFT code, r²SCAN DFPT Γ-point phonons, permittivity and Born charges with their ground state (10 atoms, 60 k-points, 540-point k-mesh for the density and further k-points of its own for the field's response): 3.2 min on 16 vCPUs (AMD EPYC).", "pydefect, finite-size charge corrections: 3 s on 4 vCPUs (AMD EPYC)."]}}